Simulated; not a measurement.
{"formula": "Sr2Pt3Au4", "space_group": "Fmmm", "property": "band gap", "method": {"name": "HSE06, without phonons or spin–orbit coupling", "program": "dft", "known_error": "In our tests HSE06 closed several narrow gaps, of up to 0.3 eV, and an optical one of 0.75 eV. A zero can also be false where the real crystal has a lower symmetry."}, "values": {"band_gap_eV": 0.0, "band_gap_with_spin_orbit_eV": null}, "structure": {"cell": {"a": 5.498, "b": 9.447, "c": 13.953}, "sites": [["Sr", "8i", 0, 0, 0.3712], ["Pt", "4a", 0, 0, 0], ["Pt", "8e", 0.25, 0.25, 0], ["Au", "16m", 0, 0.1667, 0.1694]], "relaxed_in": "r²SCAN", "starting_structure": "a calculated one from the Alexandria database"}, "ground_state": {"method": "r²SCAN", "program": "dft", "energy_above_hull_meV_per_atom": 27, "band_gap_eV": 0.0, "band_gap_with_spin_orbit_eV": 0.0, "magnetic_order": "none"}, "notes_on_the_results": {"notes": ["HSE06 with spin–orbit coupling wasn't run, since so plain a metal would have no gap with it either."]}, "run_times": {"this_property": ["HSE06 single point with band energies (9 atoms, 5×5×5 k-mesh, bands at 10 k-points): 37 s on 16 vCPUs (AMD EPYC)."]}}